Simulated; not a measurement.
{"formula": "SrCeTi2O6", "space_group": "I-42m", "property": "relaxed structure and formation energy", "method": {"name": "r²SCAN+U (U = 1 eV on Ce and 1.4 eV on Ti)", "program": "dft", "known_error": "On oxides and halides of Ce and uranium in our tests, it missed measured formation enthalpies by 0.04 eV per atom on average."}, "notes": ["A learned potential took the relaxation's first steps, and DFT finished it. No distortion of lower symmetry was looked for, except any that an order of spins or orbitals brings, so the crystal may be unstable against one.", "The hull is built from a list of measured and predicted phases of these elements, in the same method. Most of those were relaxed by a learned potential and then loosely by DFT, which in a few left the potential's cell as it was.", "The energies of the metals with a U, and of O₂, F₂ and Cl₂, each have a shift that is fitted to measured formation enthalpies.", "The states at the Fermi level are averaged over about 0.1 eV.", "A label such as O1 counts that element's sites, in the structure's order.", "The formation energy is relative to fcc Sr (ferromagnetic in r²SCAN, unlike the real metal; the moments lower that metal by about 8 meV per Sr atom), Ce's fitted energy, Ti's fitted energy and O₂'s fitted energy.", "The electrons with a U may settle in several states, and this is the lowest that a search found in this cell. The moment on Ce is the spin alone, without the orbital moment, which opposes the spin and is usually larger.", "r²SCAN+U can choose the wrong magnetic order, or give one to a crystal that really has none."], "caution": "Some of these results are doubtful; see the notes after them.", "structure": {"cell": {"a": 5.507, "c": 7.944}, "sites": [["Sr", "2a", 0, 0, 0], ["Ce", "2b", 0, 0, 0.5], ["Ti", "4d", 0, 0.5, 0.25], ["O", "4c", 0, 0.5, 0], ["O", "8i", 0.2024, 0.2024, 0.2573]], "relaxed_in": "r²SCAN+U (U = 1 eV on Ce and 1.4 eV on Ti)", "before_relaxation": {"source": "a calculated one, made by putting other elements into a structure from the Materials Project or the Crystallography Open Database and relaxing it with the learned potential PET-OMat", "space_group": "I-42m", "cell": {"a": 5.535, "c": 7.966}, "sites": [["Sr", "2a", 0, 0, 0], ["Ce", "2b", 0, 0, 0.5], ["Ti", "4d", 0, 0.5, 0.25], ["O", "4c", 0, 0.5, 0], ["O", "8i", 0.2009, 0.2009, 0.2576]]}}, "values": {"formation_energy_eV_per_atom": -3.495, "energy_above_hull_meV_per_atom": 19, "band_gap_eV": 0.0, "states_at_fermi_level_per_eV_per_atom": 0.22, "unenhanced_sommerfeld_coefficient_mJ_per_K2_per_mol_of_atoms": 0.51, "density_g_per_cm3": 5.78, "volume_Å3_per_atom": 12.04, "magnetic_order": "ferrimagnetic", "kind_of_order_is_decided_in_this_method": true, "net_moment_μB_per_formula_unit": 0.0, "dimensions_of_bonding": 3, "is_polar": false, "nearest_neighbours_Å": {"Ti–O": 1.98, "Ce–O": 2.49, "Sr–O": 2.58}, "neighbours": {"Sr": "12 O (4 at 2.58, 4 at 2.75 and 4 at 3.01 Å) [distorted SrO₁₂ cuboctahedron]", "Ce": "12 O (4 at 2.49, 4 at 2.75 and 4 at 3.09 Å) [distorted CeO₁₂ cuboctahedron]", "Ti": "6 O (4 at 1.98 and 2 at 1.99 Å) [TiO₆ octahedron]", "O1": "2 Ti at 1.99 Å (180° apart), 2 Sr at 2.75 Å and 2 Ce at 2.75 Å", "O2": "2 Ti at 1.98 Å (158° apart), 2 Ce at 2.49 and 3.09 Å and 2 Sr at 2.58 and 3.01 Å"}, "shortest_distances_of_other_pairs_Å": {"Sr–Ti": 3.39, "Ce–Ti": 3.39, "Sr–Ce": 3.89, "Ti–Ti": 3.89}, "lowest_mixture_of_other_formulas": [{"formula": "Sr3CeTi4O12", "space_group": "Pm", "share_of_atoms": 0.667, "formation_energy_eV_per_atom": -3.489, "structure_is_by_analogy": true}, {"formula": "CeTiO3", "space_group": "Pnma", "share_of_atoms": 0.333, "formation_energy_eV_per_atom": -3.563, "structure_is_from": "OQMD"}], "energy_above_that_mixture_meV_per_atom": 19}, "notes_on_the_results": {"notes": ["Through its 12 O, Sr shares faces with 6 Ce and 8 Ti, and corners with 12 Sr. Through its 12 O, Ce shares faces with 6 Sr and 8 Ti, and corners with 12 Ce. Through its 6 O, Ti shares faces with 4 Sr and 4 Ce, and corners with 6 Ti (Ti–O–Ti 158 to 180°).", "Another structure of this formula, one built by analogy with a form of CaPrTi₂O₆, in space group Pc, lies 14 meV per atom below the crystal. That structure has a formation energy of −3.508 eV per atom and 12.1 Å³ per atom, and is listed with 20 atoms in its primitive cell. On its own mesh of k-points, that structure's gap is 0.2 eV in r²SCAN+U (a full calculation may find another magnetic order, and a gap that differs by about 1 eV).", "The Ti ions lie on a symmetry axis and, by a rough count from the net moment, may have their d level partly filled, and no run started from a Jahn–Teller distortion that alternates from ion to ion. So r²SCAN+U could have missed a gap that needs such a distortion, or an order of the orbitals or charges.", "Occupations of the f and d shells' natural orbitals, out of 1 for each spin, with U = 1 eV on Ce and 1.4 eV on Ti: Ce, majority 0.99, 0.02 × 3, 0.01 × 3 and minority 0.03 × 2, 0.02 × 2, 0.01 × 3; Ti, majority 0.34 × 2, 0.27, 0.26, 0.23 and minority 0.25 × 2, 0.13 × 3.", "Its electrons could fill whole bands, but these overlap the next by at least 1.05 eV.", "The crystal comes out as a metal with its U, which suits insulators: a U favours moments, and an order of charges or orbitals that would open a gap can be missed."]}, "run_times": {"relaxation_and_ground_state": ["r²SCAN+U single point, 10 runs (10 atoms): from 13 s (75 k-points, spin-polarised, light settings) to 2.5 min (9×9×9 k-mesh, spin-polarised) on 4 vCPUs (Intel Xeon), summing to 7.3 min.", "r²SCAN+U single point, 6 runs (20 atoms, 108 k-points, spin-polarised, light settings): 24 to 47 s each on 16 vCPUs (Intel Xeon), summing to 3.7 min.", "r²SCAN+U search for the lowest filling of the orbitals, 2 runs (10 atoms, 3×3×3 k-mesh, spin-polarised, light settings): 16 s to 4.3 min each on 4 vCPUs (Intel Xeon).", "r²SCAN+U relaxation (10 atoms, 7×7×7 k-mesh, spin-polarised, 7 steps): 41 s on 16 vCPUs (AMD EPYC).", "r²SCAN+U single point with band energies (10 atoms, 9×9×9 k-mesh, bands at 163 k-points, spin-polarised): 47 s on 16 vCPUs (Intel Xeon).", "r²SCAN+U single point with band energies (10 atoms, 9×9×9 k-mesh, bands at 3 k-points, spin-polarised): 85 s on 4 vCPUs (Intel Xeon).", "Together these used 2.3 vCPU-hours."]}}